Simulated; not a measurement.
{"material": "amorphous Ta₆₅Hf₃₅ oxide", "nominal_atomic_percent": {"Hf": 10.53, "O": 69.92, "Ta": 19.55}, "how_its_cells_were_made": "The learned potential PET-MAD-S 1.6 cooled 6 melts of about 102 atoms (starting temperature 4500 K) at 98 to 99 K/ps, with its pressure corrected to DFT's, to 45% of their starting temperature, and then to 300 K in a few ps. VASP, in r²SCAN+rVV10 without spin, then relaxed each glass's atoms and volume at 0 K. Springs kept the hot anions from pairing. So fast a quench leaves more disorder than a real glass has, and the composition may really crystallise or unmix.", "cell": "Number 3 of 6. One cell's values scatter about the glass's.", "atoms_in_the_cell": {"Hf": 11, "O": 72, "Ta": 20}, "structure": {"method": "A learned potential's quench, last relaxed in r²SCAN+rVV10 by our DFT code.", "cubic_cell_side_angstrom": 10.931, "positions_angstrom": {"Hf": [[2.45, 2.48, 5.21], [8.95, 7.26, 2.49], [9.72, 10.43, 3.44], [10.93, 4.91, 1.52], [8.25, 5.36, 10.55], [8.47, 2.55, 2.41], [2.69, 2.29, 8.74], [3.2, 7.83, 1.13], [0.97, 7.93, 4.01], [5.33, 7.13, 8.53], [0.13, 0.99, 0.78]], "O": [[6.26, 0.48, 8.62], [8.05, 3.24, 4.49], [4.7, 2.93, 1.47], [5.59, 8.98, 9.56], [9.5, 1.65, 10.41], [8.37, 8.84, 7.12], [10.44, 8.61, 2.76], [4.03, 1.14, 9.7], [9.58, 4.71, 5.75], [7.23, 2.04, 0.61], [9.29, 0.71, 1.82], [5.12, 8.42, 1.18], [9.41, 4.42, 9.18], [3.05, 9.47, 10.31], [2.74, 0.34, 4.88], [0.73, 1.39, 5.97], [9.39, 1.13, 4.51], [5.94, 2.83, 6.72], [9.03, 2.48, 6.9], [0.73, 5.5, 7.74], [7.83, 6.39, 3.96], [4.04, 5.93, 1.5], [0.26, 9.89, 4.84], [6.13, 7.78, 6.64], [8.91, 0.53, 8.33], [4.18, 7.13, 4.21], [3.53, 2.49, 6.91], [4.39, 0.12, 2.36], [0.66, 2.93, 0.92], [6.47, 4.45, 10.7], [2.9, 3.37, 10.46], [8.22, 9.16, 4.22], [1.27, 7.98, 0.44], [0.63, 0.25, 2.65], [3.51, 4.27, 5.12], [2.05, 4.44, 2.38], [3.75, 6.68, 9.87], [5.62, 5.12, 8.33], [2.77, 2.19, 3.25], [3.03, 4.39, 8.24], [0.39, 10.62, 10.26], [6.02, 5.16, 5.81], [6.27, 10.74, 0.37], [2.35, 8.79, 5.63], [0.87, 3.74, 5.34], [9.58, 6.42, 0.75], [7.07, 4.06, 2.41], [10.21, 8.2, 9.46], [9.15, 4.0, 1.0], [5.29, 9.42, 4.99], [0.17, 9.9, 7.65], [2.31, 1.01, 1.05], [3.97, 6.44, 6.93], [7.13, 7.08, 9.82], [7.61, 2.48, 8.99], [1.11, 5.42, 10.65], [10.66, 7.38, 5.56], [2.62, 0.1, 7.85], [4.12, 8.97, 7.63], [1.83, 6.12, 4.86], [5.18, 4.92, 3.39], [0.66, 2.4, 8.72], [1.77, 7.66, 8.56], [2.53, 9.22, 2.65], [2.13, 6.9, 2.6], [6.95, 6.49, 1.34], [7.13, 0.14, 6.08], [8.16, 9.81, 10.04], [8.05, 8.86, 1.55], [6.8, 1.34, 3.06], [10.27, 3.25, 3.22], [10.56, 6.08, 3.11]], "Ta": [[2.62, 2.91, 1.29], [3.27, 5.57, 3.56], [5.73, 4.99, 1.37], [10.03, 2.85, 5.09], [1.06, 8.87, 9.83], [2.1, 5.85, 9.17], [1.38, 10.51, 6.29], [2.58, 0.13, 2.95], [9.73, 2.64, 8.77], [4.17, 8.09, 5.84], [7.2, 1.64, 7.25], [5.7, 1.24, 1.64], [9.35, 9.56, 8.46], [0.27, 5.65, 5.96], [4.19, 10.29, 9.06], [7.06, 9.24, 5.66], [7.59, 0.78, 10.1], [6.73, 8.53, 0.27], [6.97, 4.82, 4.3], [4.61, 4.39, 6.94]]}}, "density": {"method": "The volume that VASP's r²SCAN+rVV10 gave after the learned potential's quench.", "known_error": "It was 4% from the measured density (root mean square) in 45 oxide glasses and dense films.", "g_per_cm3": 8.56}, "thermal_conductivity": {"method": "Calculated by the harmonic theory of Allen and Feldman, in r²SCAN+rVV10 without spin, by our plane-wave PAW DFT code. That relaxed the cell's atoms again at its volume, to 0.003 eV/Å, and found its force constants by perturbation theory, at 500 eV and Γ. They were interpolated to 4×4×4 wavevectors, with the long-ranged forces of the Born charges. A mode's diffusivity sums its couplings to the others by the heat flux, and we gave that sum's delta function a Gaussian's standard deviation of 1.1 meV, which is four spacings of the lower half of the modes. The modes have Bose–Einstein statistics, and the structure is frozen at every temperature. Anharmonicity, the long free paths of sound waves, any electrons' heat and a film's interfaces are left out.", "known_error": "It usually reads low, and it failed its check on films. For about 55 bulk oxide glasses at room temperature, it gave a median 0.8 of the measured value, and 0.65 to 1.1 for eight in ten. About a quarter of those were measured as diffusivities, which we multiplied by our own heat capacities. For 19 oxide and nitride films the median was 0.8 too, but that range was 0.5 to 1.6, and it predicted the changes between one laboratory's films no better than assuming none. In–Zn and In–Ga–Zn oxides read 0.45 to 0.75, and no oxide of Hf or Zr could be checked. Other temperatures are nearly unchecked, and the cold values can be much lower still, as Si₃N₄'s was at 100 K.", "at_300_k_w_per_m_k": 0.75, "along_x_y_and_z_at_300_k_w_per_m_k": [0.785, 0.761, 0.705], "by_temperature_w_per_m_k": {"100 K": 0.367, "150 K": 0.501, "200 K": 0.608, "250 K": 0.689, "300 K": 0.75, "400 K": 0.831, "500 K": 0.878, "600 K": 0.907}}, "dielectric_response": {"method": "Perturbation theory in r²SCAN+rVV10 by our DFT code, on a shifted 2×2×2 mesh, with the ions' part from the harmonic modes at Γ. One soft mode can dominate that part in a cell.", "known_error": "These weren't themselves checked against measurements. In 356 oxide cells both constants were a median 2% above those of a method in VASP, whose static constant erred by about 25% against measured oxides. That one was 1.6 to 1.8 times too high for five of nine films with much La or Zr, and only 0.4 to 0.6 of the four highest measured constants, those of Nb₂O₅, SrTa₂O₆, LaLuO₃ and a bismuth borate.", "electronic_dielectric_constant": 4.48, "static_dielectric_constant": 22.1, "mean_born_charges_e": {"Hf": 5.21, "O": -2.45, "Ta": 5.95}}, "run_times": ["r²SCAN+rVV10 relaxation, perturbation theory with a field and Allen–Feldman sums in our DFT code (103 atoms): 658 s on 16 vCPUs (AMD EPYC)."]}